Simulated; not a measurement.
{"formula": "Y2ScZn", "space_group": "P4mm", "property": "electric field gradients and quadrupole couplings", "method": {"name": "r²SCAN", "program": "dft", "known_error": "These runs use the DFT code's usual PAW data, as the ground state did."}, "notes": ["The gradients are for atoms at rest. Vzz is the tensor's principal value of largest size. A coupling is the size of eQVzz/h, for the isotope's tabulated quadrupole moment Q (Stone, IAEA, INDC(NDS)-0833, 2021). A site's number counts its element's sites in the structure's order.", "The gradients are those of the magnetic state, whose order, uneven filling of the orbitals or slight distortion can give a site a gradient or an asymmetry that the structure's symmetry forbids. Where it makes a site's atoms differ, the largest is given. An NQR line leaves out the hyperfine field of that order, which would split it."], "caution": "Some of these results are doubtful; see the notes after them.", "values": {"sites": {"Y1": {"Vzz_1e21_V_per_m2": -2.45, "asymmetry": 0.41}, "Y2": {"Vzz_1e21_V_per_m2": -2.76, "asymmetry": 0.5}, "Sc": {"Vzz_1e21_V_per_m2": 0.76, "asymmetry": 0.44, "Vzz_axis": "at 53° to its shortest bond (to Zn)", "isotope": "45Sc", "quadrupole_coupling_size_MHz": 4.03, "highest_NQR_line_MHz": 0.847}, "Zn": {"Vzz_1e21_V_per_m2": -0.76, "asymmetry": 0.33, "isotope": "67Zn", "quadrupole_coupling_size_MHz": 2.25, "highest_NQR_line_MHz": 0.661}}}, "structure": {"cell": {"a": 3.491, "c": 8.491}, "sites": [["Y", "1a", 0, 0, 0], ["Y", "1b", 0.5, 0.5, 0.3175], ["Sc", "1a", 0, 0, 0.6007], ["Zn", "1b", 0.5, 0.5, 0.7754]], "relaxed_in": "r²SCAN", "starting_structure": "a calculated one from the Alexandria database"}, "ground_state": {"method": "r²SCAN", "program": "dft", "energy_above_hull_meV_per_atom": 58, "magnetic_order": "antiferromagnetic"}, "notes_on_the_results": {"notes": ["At Y1, Y2 and Zn, a coarser mesh of k-points may change the gradient by up to a quarter, or by 0.04 × 10²¹ V/m² where it is small.", "The remaining notes are on the crystal's structure and ground state.", "DFT often gives a metal weak moments that the real one lacks, so this one's may not be real.", "In its magnetic order, a distortion strains the crystal by up to 0.3%, which is averaged out in the structure that is given."]}, "run_times": {"this_property": ["r²SCAN single point with electric field gradients (8 atoms, 1,904 k-points, spin-polarised): 3.6 min on 16 vCPUs (Intel Xeon).", "r²SCAN single point with electric field gradients on a coarser k-mesh as a check (8 atoms, 864 k-points, spin-polarised): 83 s on 16 vCPUs (Intel Xeon).", "Together these used 80 vCPU-minutes."]}}